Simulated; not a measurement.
{"formula": "TmNiGe", "space_group": "Pnma", "property": "electric field gradients and quadrupole couplings", "method": {"name": "r²SCAN", "program": "our DFT code", "known_error": "In our tests on 74 crystals, 83 quadrupole couplings of various elements lay typically 10% from the measured ones, and within 25% four times in five, though small ones can be far off."}, "notes": ["The gradients are for atoms at rest. Vzz is the tensor's principal value of largest size. A coupling is the size of eQVzz/h, for the isotope's tabulated quadrupole moment Q (Stone, IAEA, INDC(NDS)-0833, 2021).", "The gradient at Ni is less sure than the known error says. In our repeats of gradients over 0.3 × 10²¹ V/m² that passed our other checks, our DFT code's and VASP's sizes differed by over a quarter at 17 of 48 sites of Ni and 12 of 44 of Ir, against 4% of all others.", "In our tests on five metals of lanthanides with 4f in the core, each relaxed in both codes, our DFT code's and VASP's gradients at atoms other than the lanthanide and Pt differed by up to a quarter, and small ones and their asymmetries by more.", "Any hyperfine field from the 4f moments of Tm is left out.", "The remaining notes are on the crystal's structure and ground state.", "Tm is calculated as trivalent, with its 4f electrons held in the core, so their moment and levels are left out. Its PAW file is pslibrary's, regenerated with an added f projector that was set by agreement with VASP."], "caution": "Some of these results are doubtful; see the notes after them.", "structure": {"cell": {"a": 6.778, "b": 4.164, "c": 7.177}, "sites": [["Tm", "4c", 0.0075, 0.25, 0.2076], ["Ni", "4c", 0.3085, 0.25, 0.9193], ["Ge", "4c", 0.1991, 0.25, 0.5896]], "relaxed_in": "r²SCAN", "starting_structure": "a calculated one from the Materials Project"}, "values": {"sites": {"Tm": {"Vzz_1e21_V_per_m2": null}, "Ni": {"Vzz_1e21_V_per_m2": 3.09, "asymmetry": 0.74, "isotope": "61Ni", "quadrupole_coupling_size_MHz": 12.1, "highest_NQR_line_MHz": 6.59}, "Ge": {"Vzz_1e21_V_per_m2": 6.7, "asymmetry": 0.28, "Vzz_axis": "towards a neighbouring Ni", "isotope": "73Ge", "quadrupole_coupling_size_MHz": 31.8, "highest_NQR_line_MHz": 5.26}}}, "ground_state": {"method": "r²SCAN", "program": "our DFT code", "energy_above_hull_meV_per_atom": 0, "magnetic_order_without_4f_moments": "none"}, "notes_on_the_results": {"notes": ["In 10²¹ V/m², Vzz comes out as +3.18 (asymmetry 0.95) at Tm. That isn't given as a value, since the 4f electrons are frozen as a round shell, which leaves out their own gradient.", "By Löwdin's projections, Ge's p orbital along the axis of Vzz holds 1.06 electrons, and the two across it 1.13 each on average. These counts move charge from anions to cations, so they compare only between sites with like neighbours, and to about 0.03 electron. In our tests an imbalance of under 0.2 electron followed the gradient poorly.", "At Ni, a coarser mesh of k-points may change the gradient by up to a quarter, or by 0.04 × 10²¹ V/m² where it is small.", "Where the asymmetry is near 1, Vzz's sign and axis say little.", "The remaining notes are on the crystal's structure and ground state.", "Learned potentials relaxed some other structures of this formula and put them higher, and DFT didn't calculate them, so one may still be lower."]}, "run_times": {"this_property": ["Our DFT code, r²SCAN single point with electric field gradients, 2 runs (12 atoms): 11 s (450 k-points) and 19 s (924 k-points) on 16 vCPUs (AMD EPYC).", "Our DFT code, r²SCAN single point (12 atoms, 450 k-points): 15 s on 16 vCPUs (AMD EPYC).", "Together these used 12 vCPU-minutes."]}}